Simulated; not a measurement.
{"formula": "Zn2SnSiP4", "space_group": "I-4", "property": "quasiparticle band gap", "method": {"name": "G₀W₀ from r²SCAN, without phonons or spin–orbit coupling, but for the values that name the coupling", "program": "dft", "known_error": "In our tests on 16 semiconductors with heavy atoms, none an oxide, G₀W₀ from r²SCAN missed the measured band gap by 0.2 eV on average without spin–orbit coupling, and by 0.13 with it."}, "notes": ["For the gap with spin–orbit coupling, each band edge is moved as the coupling moves it in r²SCAN.", "The DFT code gives the quasiparticle levels, and our own scripts extrapolate them in plane waves and k-points and interpolate them onto a denser mesh of k-points.", "Coordinates of k are in the reciprocal axes of the conventional cell."], "caution": "Some of these results are doubtful; see the notes after them.", "values": {"band_gap_eV": 2.06, "gap_type": "indirect", "valence_top_at": "Γ", "conduction_bottom_at": "zone-boundary point k = (0, 0, 1)", "least_direct_gap_eV": 2.27, "least_direct_gap_at": "Γ", "numerical_error_eV": 0.05, "quasiparticle_weight_at_valence_top": 0.77, "quasiparticle_weight_at_conduction_bottom": 0.79, "gap_between_the_same_states_in_r²SCAN_eV": 1.47, "gap_between_the_same_states_with_bare_exchange_eV": 7.0, "band_gap_with_spin_orbit_eV": 2.04, "least_direct_gap_with_spin_orbit_eV": 2.25}, "structure": {"cell": {"a": 5.512, "c": 10.9}, "sites": [["Zn", "2a", 0, 0, 0], ["Zn", "2c", 0, 0.5, 0.25], ["Sn", "2b", 0, 0, 0.5], ["Si", "2d", 0, 0.5, 0.75], ["P", "8g", 0.2284, 0.2482, 0.8667]], "relaxed_in": "r²SCAN", "starting_structure": "a calculated one from the Open Quantum Materials Database"}, "ground_state": {"method": "r²SCAN", "program": "dft", "energy_above_hull_meV_per_atom": 9, "band_gap_eV": 1.47, "band_gap_with_spin_orbit_eV": 1.45, "magnetic_order": "none"}, "notes_on_the_results": {"notes": ["Those differ slightly, which adds to the error of any difference between the runs, and can by itself fail a check.", "On 108 k-points, with the screening and the empty bands cut off at 100 eV, G₀W₀'s gap is an unconverged 1.99 eV. Extrapolating the mesh, from 32 and 108 points, changes that by +0.01 eV. Extrapolating the basis, by runs with harder PAW files and cutoffs of up to 260 eV on a coarser mesh, and by a remainder that is fitted to higher cutoffs in small cells, changes it by +0.07 eV. The numerical error is about ±0.05 eV, mostly from the basis."]}, "run_times": {"this_property": ["G₀W₀@r²SCAN quasiparticle energies with their ground state, 2 runs (8 atoms, 407 bands, 100 eV screening cutoff): 6 s (4 k-points) and 21 s (32 k-points) on 4 vCPUs (AMD EPYC).", "G₀W₀@r²SCAN quasiparticle energies with their ground state (8 atoms, 108 k-points, 407 bands, 100 eV screening cutoff): 39 s on 16 vCPUs (AMD EPYC).", "G₀W₀@r²SCAN quasiparticle energies with their ground state, 3 runs (8 atoms, 4 k-points): from 38 s (448 bands, 105 eV screening cutoff) to 4.8 min (1,619 bands, 260 eV screening cutoff) on 4 vCPUs (AMD EPYC), summing to 6.8 min.", "r²SCAN single point with band energies, 2 runs (8 atoms, 4×4×4 k-mesh): 5 s (bands at 23 k-points) and 5 s (bands at 1 k-point) on 4 vCPUs (AMD EPYC).", "r²SCAN+SOC single point with band energies (8 atoms, 4×4×4 k-mesh, with a search for the band edges over many further k-points): 7 s on 16 vCPUs (AMD EPYC).", "Together these used 42 vCPU-minutes."]}}